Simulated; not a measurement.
{"formula": "Ni5SiTe2", "space_group": "I4/mmm", "property": "optical response and colour of a metal", "method": {"name": "r²SCAN+rVV10", "program": "dft", "known_error": "In our tests on 21 metals, its reflectance near 633 nm missed the measured one by 4 percentage points in the median, but by 19 to 28 in copper, TiN and AuAl₂, and in an earlier test by 38 in VN."}, "notes": ["The spectrum is that of independent particles, without local fields or spin–orbit coupling. The free electrons' damping isn't calculated, but taken as 0.1 eV. The transitions between bands are smeared by 0.1 eV, and their lifetimes, which would smooth peaks and dips, are left out.", "A reflectance is a flat surface's at normal incidence, and the colour is that of its mirror reflection in daylight. They and ε are means over polarisations. The film is free-standing and has that mean ε, and the sunlight is AM1.5G. The sphere is far smaller than the wavelength, and a value for a range is a mean over photon energy.", "Local fields would change ε most for light polarised perpendicular to its layers.", "The lowest plasmon is taken as the first energy at which ε₁ rises through zero with an ε₂ under 2, or under 5 if that zero is sharp. The strongest peak of energy loss can lie far higher. Over 8 eV ε₁ often grazes zero, so the plasmon can be many eV wide, and another zero could have counted. Its energy hasn't been tested against measurement."], "structure": {"cell": {"a": 3.6, "c": 19.204}, "sites": [["Ni", "2a", 0, 0, 0], ["Ni", "8g", 0, 0.5, 0.084], ["Si", "2b", 0, 0, 0.5], ["Te", "4e", 0, 0, 0.1739]], "relaxed_in": "r²SCAN+rVV10", "starting_structure": "a guess, made by putting other elements into another crystal's structure, and relaxing or resizing it with learned potentials"}, "values": {"unscreened_plasma_energy_of_free_electrons_eV": 3.4, "least_unscreened_plasma_energy_over_polarisations_eV": 1.36, "polarisation_of_plasmon_and_onset": "across c", "lowest_plasmon_eV": 18.75, "interband_onset_eV": null, "reflectance_percent": {"450 nm": 53, "550 nm": 61, "633 nm": 63, "650 nm": 63}, "permittivity_at_633_nm": {"ε1": -6.4, "ε2": 25}, "interband_ε2": {"0.5 eV": 29, "0.75 eV": 37, "1 eV": 23, "1.25 eV": 37, "1.5 eV": 30, "2 eV": 23, "3 eV": 6.8, "5 eV": 6.9}, "plasmonic_quality_−ε1/ε2_at_633_nm": 0.26, "colour_CIELAB": {"L*": 82, "a*": -1, "b*": 8, "C*": 8}, "sunlight_absorbed_by_an_opaque_piece_percent": 41, "daylight_through_a_10_nm_film_percent": 25, "width_of_hyperbolic_range_eV": 0.0, "absorption_of_a_small_sphere_in_water_um2_per_um3": {"400 to 700 nm": 23, "700 to 1350 nm": 4.0}, "mean_interband_ε2_from_800_to_2500_nm": 32}, "ground_state": {"method": "r²SCAN+rVV10", "program": "dft", "energy_above_hull_meV_per_atom": 0, "magnetic_order": "none"}, "notes_on_the_results": {"notes": ["The free electrons' plasma energy is 3.40 eV (4.0 across c and 1.4 along c). The plasmon is given for light polarised across c, where the crystal conducts best. That polarisation's ε₁ first rises through zero at 0.58 eV, but with an ε₂ of 48 that is too damped to count as a plasmon. The lowest zero that is sharp, or has little loss, is the plasmon at 18.75 eV.", "Up to 8 eV, the mean ε₂ of the transitions between bands has local peaks of 37 at 1.3 eV and 7.7 at 4.2 eV. For light polarised across c, the ε₂ of the transitions between bands is already over 1 at 0.3 eV, the lowest energy that is looked at, so no onset is given. A clear window, in which it stays under 1 just above the plasmon, is looked for only where the plasmon lies under 5 eV.", "The absorption of a small sphere of it in water has no strong, clear peak between 0.5 and 5 eV, but rises to 53 μm² per μm³ by 5 eV. The sphere's plasmon needs ε₁ near −3.5 and a small ε₂.", "From 5.18 eV to 6.47 eV, ε₁ is negative for one polarisation and positive for another, and that is the widest of several such stretches. But to count as hyperbolic it has to be larger in size than ε₂ in both, and no such range is 0.05 eV wide. Within that stretch it comes nearest at 5.92 eV, where ε is 1.0 + 5.2i across c and −1.2 + 5.9i along c."]}, "run_times": {"this_property": ["r²SCAN+rVV10 single point with independent-particle optics (8 atoms, 576 k-points, 64 empty bands, k·p interpolation between the k-points): 12 min on 4 vCPUs (AMD EPYC)."]}}